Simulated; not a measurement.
{"formula": "RbIrCl6", "space_group": "R-3m", "property": "a calculation that gave no result", "of": {"calculation": "magnetocrystalline anisotropy", "settings": {"functional": "r2SCAN", "self-consistent": true}}, "method": {"name": "magnetocrystalline anisotropy, for the crystal as relaxed in r²SCAN+rVV10", "program": "dft"}, "notes": ["The remaining notes are on the crystal's structure and ground state.", "Without a U, the gap in r²SCAN+rVV10 of a compound with moments on an open d shell can be several times too narrow.", "r²SCAN+rVV10 can choose the wrong magnetic order, or give one to a crystal that really has none."], "caution": "The crystal's structure or ground state is in some doubt; see the notes after the results.", "structure": {"cell": {"a": 9.279, "c": 8.381}, "sites": [["Rb", "3a", 0, 0, 0], ["Ir", "3b", 0, 0, 0.5], ["Cl", "18h", 0.1164, 0.8836, 0.6598]], "relaxed_in": "r²SCAN+rVV10", "starting_structure": "a calculated one, made by putting other elements into a structure from the Materials Project or the Crystallography Open Database and relaxing it with the learned potential PET-OMat"}, "ground_state": {"method": "r²SCAN+rVV10", "program": "dft", "energy_above_hull_meV_per_atom": 35, "magnetic_order": "antiferromagnetic"}, "notes_on_the_results": {"notes": ["The anisotropy is not settled, since with spin–orbit coupling the moments end in another state. The finest k-mesh has 50 points, with a smearing of 0.05 eV.", "The remaining notes are on the crystal's structure and ground state.", "The ground state leaves out spin–orbit coupling, which is strong on Ir, and can change or remove the moments, and with them the order and any gap.", "By the formula's charges, its Ir has four 5d electrons, and in an octahedron spin–orbit coupling usually leaves such an ion with no moment (J = 0). So the real crystal may well have no moments on Ir, and no order of them. In our tests K₂OsBr₆ and Ba₂YIrO₆ kept their moments even with the coupling, though both are really non-magnetic (Warzanowski et al., doi:10.1103/PhysRevB.108.125120, 2023; and Hammerath et al., arXiv:1707.06027, 2017).", "A further run with spin–orbit coupling ended with markedly other moments than the ground state's, which may or may not be the coupling's doing."]}, "run_times": {"this_calculation": ["r²SCAN single point with force-theorem magnetic anisotropy, stopped by an error (16 atoms, 50 k-points, spin-polarised): 40 s on 16 vCPUs (Intel Xeon).", "r²SCAN single point (16 atoms, 50 k-points, spin-polarised): 27 s on 4 vCPUs (Intel Xeon).", "pymatgen, Ewald sums of magnetic dipoles: 1 s on 4 vCPUs (Intel Xeon).", "r²SCAN+SOC single point (16 atoms, 50 k-points): 1.9 min on 16 vCPUs (Intel Xeon).", "Together these used 43 vCPU-minutes."]}}